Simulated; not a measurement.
{"series": "A molecule breaks one of a surface atom's bonds (the etchant: HF; the proton's relay: NH₃; the surface: β-Si₃N₄(0001) with 6.0 OH and 6.0 NH per nm²; the site: 1; the atom's end groups: (OH); the atom's bonds to the solid: 3; the kind of bond: one to the solid)", "what_changes": "the bond", "about": "These values are gathered from the members' own records, and the series may have further members that aren't given here. A pair of members is compared in the methods that have both. The methods disagree on it if two put it in opposite orders, each by more than any stated margin, and it's otherwise too close to tell if one is within that margin. Signs are counted likewise. A percentage is null where the mean size is within the margin. Agreement between methods doesn't show that they're right.", "quantities": [{"quantity": "the barrier from the lowest earlier minimum on the surface to the saddle, in eV", "methods_and_checks": ["Plane-wave PAW DFT on slabs in VASP 6.6.1, with no zero-point terms. A learned potential proposed the structures, r²SCAN+rVV10 converged them, and any other method is a single point on those. Where 17 saddles from the same search were set against experiments, mostly for small molecules on silicon and metals, r²SCAN+rVV10's energy from the gas was off by 0.38 eV on average (70% of their mean size), and too low in 16. Against seven measured activation energies of eliminations from silanes, halodisilanes and germanes in the gas, r²SCAN+rVV10 with zero-point terms was off by 0.18 eV on average (8%), and missed our mark on the changes between like reactions (0.28 eV off, or about 100% of their mean size). On those molecules ωB97M-V (7%) and CCSD(T) (5%) met our marks. The highest step of one atom's removal didn't predict the measured activation energies of eight whole etches of Si and SiO₂, and missed our mark. Three of those, all by halogens or their atoms, had a stage for which no path to a stable product was found, and the other five were off by 0.8 eV on average (about 80%). These checks, and any counts of repeated searches, are from calculations in our DFT code, another code. The quickest 26 of 28 steps that were searched afresh in both codes had the same sort of outcome, though in one a search found only a part of the path. Their r²SCAN+rVV10 barriers and other energies differed by a mean 0.018 eV (under 2%), and by at most 0.05 eV but for two reaction energies (0.13 and 0.28 eV), whose searches probably found different products. The other 2 weren't compared. RPBE has no dispersion term, so can put a state that dispersion binds, as it does a large adsorbed molecule, far too high. The methods' agreement is therefore also counted without it. A value “on a cluster” is a hybrid's on the slab, corrected to the named method on a cluster that is cut from it, and so isn't independent of that hybrid's."], "members": [{"member": "to *N (a back bond)", "note": "Its own record lists a doubt. Its path starts with one bond already parted, for which no saddle was located. In its adsorbed complex a proton is shared or has passed to a base.", "r²SCAN+rVV10": 1.47, "CCSD(T) on a cluster": 1.57, "HSE06-D3(BJ)": 1.57, "rev-vdW-DF2": 1.43, "RPBE": 1.68, "ωB97M-V on a cluster": 1.5}, {"member": "to *NH (a back bond)", "note": "Its own record lists a doubt. Its path starts with one bond already parted, for which no saddle was located. The bond may stay as a dative one, so this is an addition across it. In its adsorbed complex a proton is shared or has passed to a base.", "r²SCAN+rVV10": 1.6, "CCSD(T) on a cluster": 1.55, "HSE06-D3(BJ)": 1.63, "rev-vdW-DF2": 1.53, "RPBE": 1.62, "ωB97M-V on a cluster": 1.5}], "agreement": {"margin": 0.03, "all methods but CCSD(T) on a cluster and RPBE and ωB97M-V on a cluster": {"on_each_member's_sign": {"agree": 2, "disagree": 0}, "on_each_pair's_order": {"agree": 1, "disagree": 0}}, "all methods": {"on_each_member's_sign": {"agree": 2, "disagree": 0}, "on_each_pair's_order": {"agree": 0, "disagree": 1}}, "HSE06-D3(BJ) against r²SCAN+rVV10": {"on_each_member's_sign": {"agree": 2, "disagree": 0}, "on_each_pair's_order": {"agree": 1, "disagree": 0}, "mean_difference": 0.065, "mean_absolute_difference_as_percent_of_the_mean_size": 4.2, "mean_absolute_difference_in_changes_between_members_as_percent_of_their_mean_size": 53.8}, "rev-vdW-DF2 against r²SCAN+rVV10": {"on_each_member's_sign": {"agree": 2, "disagree": 0}, "on_each_pair's_order": {"agree": 1, "disagree": 0}, "mean_difference": -0.055, "mean_absolute_difference_as_percent_of_the_mean_size": 3.6, "mean_absolute_difference_in_changes_between_members_as_percent_of_their_mean_size": 23.1}, "CCSD(T) on a cluster against r²SCAN+rVV10": {"on_each_member's_sign": {"agree": 2, "disagree": 0}, "on_each_pair's_order": {"agree": 0, "disagree": 0, "too_close_to_tell": 1}, "mean_difference": 0.025, "mean_absolute_difference_as_percent_of_the_mean_size": 4.9, "mean_absolute_difference_in_changes_between_members_as_percent_of_their_mean_size": 115.4}, "RPBE against r²SCAN+rVV10": {"on_each_member's_sign": {"agree": 2, "disagree": 0}, "on_each_pair's_order": {"agree": 0, "disagree": 1}, "mean_difference": 0.115, "mean_absolute_difference_as_percent_of_the_mean_size": 7.5, "mean_absolute_difference_in_changes_between_members_as_percent_of_their_mean_size": 146.2}, "ωB97M-V on a cluster against r²SCAN+rVV10": {"on_each_member's_sign": {"agree": 2, "disagree": 0}, "on_each_pair's_order": {"agree": 0, "disagree": 0, "too_close_to_tell": 1}, "mean_difference": -0.035, "mean_absolute_difference_as_percent_of_the_mean_size": 4.2, "mean_absolute_difference_in_changes_between_members_as_percent_of_their_mean_size": 100.0}}}, {"quantity": "the largest rise on the whole way from the reactants to the products, any desorption included, in eV", "methods_and_checks": ["Plane-wave PAW DFT on slabs in VASP 6.6.1, with no zero-point terms. A learned potential proposed the structures, r²SCAN+rVV10 converged them, and any other method is a single point on those. Where 17 saddles from the same search were set against experiments, mostly for small molecules on silicon and metals, r²SCAN+rVV10's energy from the gas was off by 0.38 eV on average (70% of their mean size), and too low in 16. Against seven measured activation energies of eliminations from silanes, halodisilanes and germanes in the gas, r²SCAN+rVV10 with zero-point terms was off by 0.18 eV on average (8%), and missed our mark on the changes between like reactions (0.28 eV off, or about 100% of their mean size). On those molecules ωB97M-V (7%) and CCSD(T) (5%) met our marks. The highest step of one atom's removal didn't predict the measured activation energies of eight whole etches of Si and SiO₂, and missed our mark. Three of those, all by halogens or their atoms, had a stage for which no path to a stable product was found, and the other five were off by 0.8 eV on average (about 80%). These checks, and any counts of repeated searches, are from calculations in our DFT code, another code. The quickest 26 of 28 steps that were searched afresh in both codes had the same sort of outcome, though in one a search found only a part of the path. Their r²SCAN+rVV10 barriers and other energies differed by a mean 0.018 eV (under 2%), and by at most 0.05 eV but for two reaction energies (0.13 and 0.28 eV), whose searches probably found different products. The other 2 weren't compared. RPBE has no dispersion term, so can put a state that dispersion binds, as it does a large adsorbed molecule, far too high. The methods' agreement is therefore also counted without it. A value “on a cluster” is a hybrid's on the slab, corrected to the named method on a cluster that is cut from it, and so isn't independent of that hybrid's."], "members": [{"member": "to *N (a back bond)", "note": "Its own record lists a doubt. Its path starts with one bond already parted, for which no saddle was located. In its adsorbed complex a proton is shared or has passed to a base.", "r²SCAN+rVV10": 1.47, "CCSD(T) on a cluster": 1.57, "HSE06-D3(BJ)": 1.57, "rev-vdW-DF2": 1.57, "RPBE": 1.68, "ωB97M-V on a cluster": 1.5}, {"member": "to *NH (a back bond)", "note": "Its own record lists a doubt. Its path starts with one bond already parted, for which no saddle was located. The bond may stay as a dative one, so this is an addition across it. In its adsorbed complex a proton is shared or has passed to a base. It includes the relay's own desorption.", "r²SCAN+rVV10": 1.9, "CCSD(T) on a cluster": 1.76, "HSE06-D3(BJ)": 1.94, "rev-vdW-DF2": 1.9, "RPBE": 1.73, "ωB97M-V on a cluster": 1.79}], "agreement": {"margin": 0.03, "all methods but CCSD(T) on a cluster and RPBE and ωB97M-V on a cluster": {"on_each_member's_sign": {"agree": 2, "disagree": 0}, "on_each_pair's_order": {"agree": 1, "disagree": 0}}, "all methods": {"on_each_member's_sign": {"agree": 2, "disagree": 0}, "on_each_pair's_order": {"agree": 1, "disagree": 0}}, "HSE06-D3(BJ) against r²SCAN+rVV10": {"on_each_member's_sign": {"agree": 2, "disagree": 0}, "on_each_pair's_order": {"agree": 1, "disagree": 0}, "mean_difference": 0.07, "mean_absolute_difference_as_percent_of_the_mean_size": 4.2, "mean_absolute_difference_in_changes_between_members_as_percent_of_their_mean_size": 14.0}, "rev-vdW-DF2 against r²SCAN+rVV10": {"on_each_member's_sign": {"agree": 2, "disagree": 0}, "on_each_pair's_order": {"agree": 1, "disagree": 0}, "mean_difference": 0.05, "mean_absolute_difference_as_percent_of_the_mean_size": 3.0, "mean_absolute_difference_in_changes_between_members_as_percent_of_their_mean_size": 23.3}, "CCSD(T) on a cluster against r²SCAN+rVV10": {"on_each_member's_sign": {"agree": 2, "disagree": 0}, "on_each_pair's_order": {"agree": 1, "disagree": 0}, "mean_difference": -0.02, "mean_absolute_difference_as_percent_of_the_mean_size": 7.1, "mean_absolute_difference_in_changes_between_members_as_percent_of_their_mean_size": 55.8}, "RPBE against r²SCAN+rVV10": {"on_each_member's_sign": {"agree": 2, "disagree": 0}, "on_each_pair's_order": {"agree": 1, "disagree": 0}, "mean_difference": 0.02, "mean_absolute_difference_as_percent_of_the_mean_size": 11.3, "mean_absolute_difference_in_changes_between_members_as_percent_of_their_mean_size": 88.4}, "ωB97M-V on a cluster against r²SCAN+rVV10": {"on_each_member's_sign": {"agree": 2, "disagree": 0}, "on_each_pair's_order": {"agree": 1, "disagree": 0}, "mean_difference": -0.04, "mean_absolute_difference_as_percent_of_the_mean_size": 4.2, "mean_absolute_difference_in_changes_between_members_as_percent_of_their_mean_size": 32.6}}}, {"quantity": "the saddle's energy from the gas, in eV", "methods_and_checks": ["Plane-wave PAW DFT on slabs in VASP 6.6.1, with no zero-point terms. A learned potential proposed the structures, r²SCAN+rVV10 converged them, and any other method is a single point on those. Where 17 saddles from the same search were set against experiments, mostly for small molecules on silicon and metals, r²SCAN+rVV10's energy from the gas was off by 0.38 eV on average (70% of their mean size), and too low in 16. Against seven measured activation energies of eliminations from silanes, halodisilanes and germanes in the gas, r²SCAN+rVV10 with zero-point terms was off by 0.18 eV on average (8%), and missed our mark on the changes between like reactions (0.28 eV off, or about 100% of their mean size). On those molecules ωB97M-V (7%) and CCSD(T) (5%) met our marks. The highest step of one atom's removal didn't predict the measured activation energies of eight whole etches of Si and SiO₂, and missed our mark. Three of those, all by halogens or their atoms, had a stage for which no path to a stable product was found, and the other five were off by 0.8 eV on average (about 80%). These checks, and any counts of repeated searches, are from calculations in our DFT code, another code. The quickest 26 of 28 steps that were searched afresh in both codes had the same sort of outcome, though in one a search found only a part of the path. Their r²SCAN+rVV10 barriers and other energies differed by a mean 0.018 eV (under 2%), and by at most 0.05 eV but for two reaction energies (0.13 and 0.28 eV), whose searches probably found different products. The other 2 weren't compared. RPBE has no dispersion term, so can put a state that dispersion binds, as it does a large adsorbed molecule, far too high. The methods' agreement is therefore also counted without it. A value “on a cluster” is a hybrid's on the slab, corrected to the named method on a cluster that is cut from it, and so isn't independent of that hybrid's."], "members": [{"member": "to *N (a back bond)", "note": "Its own record lists a doubt. Its path starts with one bond already parted, for which no saddle was located. In its adsorbed complex a proton is shared or has passed to a base.", "r²SCAN+rVV10": -0.11, "CCSD(T) on a cluster": 0.35, "HSE06-D3(BJ)": 0.14, "rev-vdW-DF2": -0.07, "RPBE": 0.87, "ωB97M-V on a cluster": 0.16}, {"member": "to *NH (a back bond)", "note": "Its own record lists a doubt. Its path starts with one bond already parted, for which no saddle was located. The bond may stay as a dative one, so this is an addition across it. In its adsorbed complex a proton is shared or has passed to a base.", "r²SCAN+rVV10": 0.02, "CCSD(T) on a cluster": 0.32, "HSE06-D3(BJ)": 0.2, "rev-vdW-DF2": 0.03, "RPBE": 0.82, "ωB97M-V on a cluster": 0.18}], "agreement": {"margin": 0.03, "all methods but CCSD(T) on a cluster and RPBE and ωB97M-V on a cluster": {"on_each_member's_sign": {"agree": 0, "disagree": 1, "too_close_to_tell": 1}, "on_each_pair's_order": {"agree": 1, "disagree": 0}}, "all methods": {"on_each_member's_sign": {"agree": 0, "disagree": 1, "too_close_to_tell": 1}, "on_each_pair's_order": {"agree": 0, "disagree": 1}}, "HSE06-D3(BJ) against r²SCAN+rVV10": {"on_each_member's_sign": {"agree": 0, "disagree": 1, "too_close_to_tell": 1}, "on_each_pair's_order": {"agree": 1, "disagree": 0}, "mean_difference": 0.215, "mean_absolute_difference_as_percent_of_the_mean_size": 330.8, "mean_absolute_difference_in_changes_between_members_as_percent_of_their_mean_size": 53.8}, "rev-vdW-DF2 against r²SCAN+rVV10": {"on_each_member's_sign": {"agree": 1, "disagree": 0, "too_close_to_tell": 1}, "on_each_pair's_order": {"agree": 1, "disagree": 0}, "mean_difference": 0.025, "mean_absolute_difference_as_percent_of_the_mean_size": 38.5, "mean_absolute_difference_in_changes_between_members_as_percent_of_their_mean_size": 23.1}, "CCSD(T) on a cluster against r²SCAN+rVV10": {"on_each_member's_sign": {"agree": 0, "disagree": 1, "too_close_to_tell": 1}, "on_each_pair's_order": {"agree": 0, "disagree": 0, "too_close_to_tell": 1}, "mean_difference": 0.38, "mean_absolute_difference_as_percent_of_the_mean_size": 584.6, "mean_absolute_difference_in_changes_between_members_as_percent_of_their_mean_size": 123.1}, "RPBE against r²SCAN+rVV10": {"on_each_member's_sign": {"agree": 0, "disagree": 1, "too_close_to_tell": 1}, "on_each_pair's_order": {"agree": 0, "disagree": 1}, "mean_difference": 0.89, "mean_absolute_difference_as_percent_of_the_mean_size": 1369.2, "mean_absolute_difference_in_changes_between_members_as_percent_of_their_mean_size": 138.5}, "ωB97M-V on a cluster against r²SCAN+rVV10": {"on_each_member's_sign": {"agree": 0, "disagree": 1, "too_close_to_tell": 1}, "on_each_pair's_order": {"agree": 0, "disagree": 0, "too_close_to_tell": 1}, "mean_difference": 0.215, "mean_absolute_difference_as_percent_of_the_mean_size": 330.8, "mean_absolute_difference_in_changes_between_members_as_percent_of_their_mean_size": 84.6}}}, {"quantity": "the adsorption energy, in eV", "methods_and_checks": ["Plane-wave PAW DFT on slabs in VASP 6.6.1, with no zero-point terms. A learned potential proposed the structures, r²SCAN+rVV10 converged them, and any other method is a single point on those. Where 17 saddles from the same search were set against experiments, mostly for small molecules on silicon and metals, r²SCAN+rVV10's energy from the gas was off by 0.38 eV on average (70% of their mean size), and too low in 16. Against seven measured activation energies of eliminations from silanes, halodisilanes and germanes in the gas, r²SCAN+rVV10 with zero-point terms was off by 0.18 eV on average (8%), and missed our mark on the changes between like reactions (0.28 eV off, or about 100% of their mean size). On those molecules ωB97M-V (7%) and CCSD(T) (5%) met our marks. The highest step of one atom's removal didn't predict the measured activation energies of eight whole etches of Si and SiO₂, and missed our mark. Three of those, all by halogens or their atoms, had a stage for which no path to a stable product was found, and the other five were off by 0.8 eV on average (about 80%). These checks, and any counts of repeated searches, are from calculations in our DFT code, another code. The quickest 26 of 28 steps that were searched afresh in both codes had the same sort of outcome, though in one a search found only a part of the path. Their r²SCAN+rVV10 barriers and other energies differed by a mean 0.018 eV (under 2%), and by at most 0.05 eV but for two reaction energies (0.13 and 0.28 eV), whose searches probably found different products. The other 2 weren't compared. RPBE has no dispersion term, so can put a state that dispersion binds, as it does a large adsorbed molecule, far too high. The methods' agreement is therefore also counted without it. A value “on a cluster” is a hybrid's on the slab, corrected to the named method on a cluster that is cut from it, and so isn't independent of that hybrid's."], "members": [{"member": "to *N (a back bond)", "note": "Its own record lists a doubt. Its path starts with one bond already parted, for which no saddle was located. In its adsorbed complex a proton is shared or has passed to a base.", "r²SCAN+rVV10": -1.58, "CCSD(T) on a cluster": -1.22, "HSE06-D3(BJ)": -1.43, "rev-vdW-DF2": -1.5, "RPBE": -0.81, "ωB97M-V on a cluster": -1.34}, {"member": "to *NH (a back bond)", "note": "Its own record lists a doubt. Its path starts with one bond already parted, for which no saddle was located. The bond may stay as a dative one, so this is an addition across it. In its adsorbed complex a proton is shared or has passed to a base.", "r²SCAN+rVV10": -1.58, "CCSD(T) on a cluster": -1.23, "HSE06-D3(BJ)": -1.43, "rev-vdW-DF2": -1.5, "RPBE": -0.8, "ωB97M-V on a cluster": -1.32}], "agreement": {"margin": 0.03, "all methods but CCSD(T) on a cluster and RPBE and ωB97M-V on a cluster": {"on_each_member's_sign": {"agree": 2, "disagree": 0}, "on_each_pair's_order": {"agree": 0, "disagree": 0, "too_close_to_tell": 1}}, "all methods": {"on_each_member's_sign": {"agree": 2, "disagree": 0}, "on_each_pair's_order": {"agree": 0, "disagree": 0, "too_close_to_tell": 1}}, "HSE06-D3(BJ) against r²SCAN+rVV10": {"on_each_member's_sign": {"agree": 2, "disagree": 0}, "on_each_pair's_order": {"agree": 0, "disagree": 0, "too_close_to_tell": 1}, "mean_difference": 0.15, "mean_absolute_difference_as_percent_of_the_mean_size": 9.5, "mean_absolute_difference_in_changes_between_members_as_percent_of_their_mean_size": null}, "rev-vdW-DF2 against r²SCAN+rVV10": {"on_each_member's_sign": {"agree": 2, "disagree": 0}, "on_each_pair's_order": {"agree": 0, "disagree": 0, "too_close_to_tell": 1}, "mean_difference": 0.08, "mean_absolute_difference_as_percent_of_the_mean_size": 5.1, "mean_absolute_difference_in_changes_between_members_as_percent_of_their_mean_size": null}, "CCSD(T) on a cluster against r²SCAN+rVV10": {"on_each_member's_sign": {"agree": 2, "disagree": 0}, "on_each_pair's_order": {"agree": 0, "disagree": 0, "too_close_to_tell": 1}, "mean_difference": 0.355, "mean_absolute_difference_as_percent_of_the_mean_size": 22.5, "mean_absolute_difference_in_changes_between_members_as_percent_of_their_mean_size": null}, "RPBE against r²SCAN+rVV10": {"on_each_member's_sign": {"agree": 2, "disagree": 0}, "on_each_pair's_order": {"agree": 0, "disagree": 0, "too_close_to_tell": 1}, "mean_difference": 0.775, "mean_absolute_difference_as_percent_of_the_mean_size": 49.1, "mean_absolute_difference_in_changes_between_members_as_percent_of_their_mean_size": null}, "ωB97M-V on a cluster against r²SCAN+rVV10": {"on_each_member's_sign": {"agree": 2, "disagree": 0}, "on_each_pair's_order": {"agree": 0, "disagree": 0, "too_close_to_tell": 1}, "mean_difference": 0.25, "mean_absolute_difference_as_percent_of_the_mean_size": 15.8, "mean_absolute_difference_in_changes_between_members_as_percent_of_their_mean_size": null}}}, {"quantity": "the reaction energy, in eV", "methods_and_checks": ["Plane-wave PAW DFT on slabs in VASP 6.6.1, with no zero-point terms. A learned potential proposed the structures, r²SCAN+rVV10 converged them, and any other method is a single point on those. Where 17 saddles from the same search were set against experiments, mostly for small molecules on silicon and metals, r²SCAN+rVV10's energy from the gas was off by 0.38 eV on average (70% of their mean size), and too low in 16. Against seven measured activation energies of eliminations from silanes, halodisilanes and germanes in the gas, r²SCAN+rVV10 with zero-point terms was off by 0.18 eV on average (8%), and missed our mark on the changes between like reactions (0.28 eV off, or about 100% of their mean size). On those molecules ωB97M-V (7%) and CCSD(T) (5%) met our marks. The highest step of one atom's removal didn't predict the measured activation energies of eight whole etches of Si and SiO₂, and missed our mark. Three of those, all by halogens or their atoms, had a stage for which no path to a stable product was found, and the other five were off by 0.8 eV on average (about 80%). These checks, and any counts of repeated searches, are from calculations in our DFT code, another code. The quickest 26 of 28 steps that were searched afresh in both codes had the same sort of outcome, though in one a search found only a part of the path. Their r²SCAN+rVV10 barriers and other energies differed by a mean 0.018 eV (under 2%), and by at most 0.05 eV but for two reaction energies (0.13 and 0.28 eV), whose searches probably found different products. The other 2 weren't compared. RPBE has no dispersion term, so can put a state that dispersion binds, as it does a large adsorbed molecule, far too high. The methods' agreement is therefore also counted without it. A value “on a cluster” is a hybrid's on the slab, corrected to the named method on a cluster that is cut from it, and so isn't independent of that hybrid's."], "members": [{"member": "to *N (a back bond)", "note": "Its own record lists a doubt. In its adsorbed complex a proton is shared or has passed to a base. It's to the lowest product found, which is at another bond or site than the path. The path's own is -0.15 eV in r²SCAN+rVV10.", "r²SCAN+rVV10": -0.35, "HSE06-D3(BJ)": -0.16, "rev-vdW-DF2": -0.2, "RPBE": 0.01}, {"member": "to *NH (a back bond)", "note": "Its own record lists a doubt. The bond may stay as a dative one, so this is an addition across it. In its adsorbed complex a proton is shared or has passed to a base. It's to the lowest product found. The path's own is +0.32 eV in r²SCAN+rVV10. ", "r²SCAN+rVV10": 0.21, "HSE06-D3(BJ)": 0.41, "rev-vdW-DF2": 0.3, "RPBE": 0.84}], "agreement": {"margin": 0.03, "all methods but RPBE": {"on_each_member's_sign": {"agree": 2, "disagree": 0}, "on_each_pair's_order": {"agree": 1, "disagree": 0}}, "all methods": {"on_each_member's_sign": {"agree": 1, "disagree": 0, "too_close_to_tell": 1}, "on_each_pair's_order": {"agree": 1, "disagree": 0}}, "HSE06-D3(BJ) against r²SCAN+rVV10": {"on_each_member's_sign": {"agree": 2, "disagree": 0}, "on_each_pair's_order": {"agree": 1, "disagree": 0}, "mean_difference": 0.195, "mean_absolute_difference_as_percent_of_the_mean_size": 69.6, "mean_absolute_difference_in_changes_between_members_as_percent_of_their_mean_size": 1.8}, "rev-vdW-DF2 against r²SCAN+rVV10": {"on_each_member's_sign": {"agree": 2, "disagree": 0}, "on_each_pair's_order": {"agree": 1, "disagree": 0}, "mean_difference": 0.12, "mean_absolute_difference_as_percent_of_the_mean_size": 42.9, "mean_absolute_difference_in_changes_between_members_as_percent_of_their_mean_size": 10.7}, "RPBE against r²SCAN+rVV10": {"on_each_member's_sign": {"agree": 1, "disagree": 0, "too_close_to_tell": 1}, "on_each_pair's_order": {"agree": 1, "disagree": 0}, "mean_difference": 0.495, "mean_absolute_difference_as_percent_of_the_mean_size": 176.8, "mean_absolute_difference_in_changes_between_members_as_percent_of_their_mean_size": 48.2}}}]}